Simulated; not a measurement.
{"formula": "TeS", "space_group": "P1", "property": "second-order optical susceptibility", "method": {"name": "r²SCAN perturbation theory to third order, for the electrons at low frequency with the ions held, on the structure from r²SCAN+rVV10", "program": "The DFT code, with our own scripts for the figures over directions", "known_error": "In our tests on CdTe, ZnGeP₂, GaAs and ZnO, whose gaps in r²SCAN are under 1.5 eV, the largest entries were 1.2, 1.2, 1.35 and 3.2 times those measured with infrared light (ZnO's by Zu et al., arXiv:2304.14532), and a smaller entry was far rougher."}, "notes": ["The response has local fields but no excitons, and keeps r²SCAN's own gap, which is about 1.1 eV on its k-mesh, though a mesh can miss the band edges.", "d is half of χ⁽²⁾, in Voigt's notation with x along a and z along c. Symmetry, and Kleinman's at low frequency, gives the entries that aren't listed, and all change sign in the inverted crystal.", "A powder's d is Kurtz and Perry's root mean square over orientations, which ignores phase matching. The largest d is a size, without its sign.", "The values leave out spin–orbit coupling.", "The remaining notes are on the crystal's structure and ground state.", "Without spin–orbit coupling, a narrow gap in r²SCAN+rVV10 of a compound of Sb, Te, Hg or Tl can be too wide as well as too narrow.", "With spin–orbit coupling a gap in r²SCAN+rVV10 is usually too narrow, so it needn't be nearer the real one than the gap without."], "values": {"powder_d_pm_per_V": 150, "largest_d_with_pump_and_harmonic_polarised_alike_pm_per_V": 281, "light_polarised_for_that_d": "at θ = 86° from z and φ = 178° from x", "d_pm_per_V": {"d11": 279, "d12": -140, "d22": -72.9, "d13": 65.4, "d14": 26.7, "d16": -18.5, "d23": -12.7, "d32": 12.7, "d31": -9.57, "d33": -3.31}, "refractive_indices_for_light_polarised": {"at θ = 85° from z and φ = 100° from x": 3.069, "at θ = 78° from z and φ = 9° from x": 3.332, "at θ = 13° from z and φ = −147° from x": 3.861}, "miller_ratio_pm_per_V": 0.119}, "structure": {"cell": {"a": 4.274, "b": 4.384, "c": 10.332, "alpha": 89.4, "beta": 89.12, "gamma": 62.41}, "sites": [["Te", "1a", 0, 0, 0], ["Te", "1a", 0.0013, 1.0016, 0.524], ["Te", "1a", 0.7335, 0.7283, 0.3352], ["S", "1a", 0.5356, 0.1928, 0.1678], ["S", "1a", 0.5262, 0.2045, 0.6948], ["S", "1a", 0.725, 0.8136, 0.8319]], "relaxed_in": "r²SCAN+rVV10", "starting_structure": "a guess, made by putting other elements into another crystal's structure, and relaxing or resizing it with learned potentials"}, "ground_state": {"method": "r²SCAN+rVV10", "program": "dft", "energy_above_hull_meV_per_atom": 38, "magnetic_order": "none"}, "notes_on_the_results": {"notes": ["Miller's ratio is the powder's d over the cube of the mean linear susceptibility. The run bounds its own numerical error at 1.56 pm/V in an entry of d."]}, "run_times": {"this_property": ["r²SCAN DFPT Raman tensors and χ⁽²⁾ with their ground state (6 atoms, 108 k-points, 605-point k-mesh for the density and further k-points of its own for the field's response): 5.0 min on 16 vCPUs (AMD EPYC)."]}}